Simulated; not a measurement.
{"formula": "RbNiPdF6", "space_group": "C2", "property": "orbital make-up of the electronic states", "method": {"name": "r²SCAN+U (U = 2.4 eV on Ni), with Löwdin's projections of the states", "program": "our DFT code", "known_error": "In our tests on eleven compounds of Cr to Ni, VASP's U, which acts on other orbitals than our DFT code's, gave the d states 1 to 9 points more of the valence edge, in one made the lowest empty state another band's, and moved the d states' centre up by up to 0.4 eV and the anion's p down by up to 0.6 in the five where those were compared, while another choice of orbitals often changes a share by 10 to 60% of itself."}, "notes": ["Our DFT code projects the states on free atoms' orbitals, made orthogonal by Löwdin's method, and our own script averages over energy, so counts and shares are approximate.", "A shell's centre is the mean energy of the middle 80% of its filled states, over all its element's atoms, and its marks are the means around their 10% and 90% points. Its count includes its share of the bonds, so a formally empty shell has one too.", "What a shell has below the lowest energy that is counted, as in the 2s bands of N, O and F, is left out, so its count can be short.", "Energies are from the valence-band top, and states are counted down to −12 eV, or −17 for Rb 4p. A shell may have gaps between its marks, so its centre is a mean and needn't be a level. Weight in a distant band can pull a mark far out, and the centre too.", "The U lowers the filled states of the shell that it acts on and raises the empty ones, so these figures depend on its size.", "The shares of the highest filled and the lowest empty state are means over any states that are degenerate with them. Those within 0.3 eV can differ, since a flatter band nearby can outweigh that state.", "The rest of the states lies in shells that aren't named, such as most elements' outer s, or in no orbital, as between the atoms. Most metals' empty p shells aren't projected on, so their neighbours' counts and shares take in part of that weight.", "These states are calculated without spin–orbit coupling, which would split Rb 4p.", "The remaining notes are on the crystal's structure and ground state.", "r²SCAN+U can choose the wrong magnetic order, or give one to a crystal that really has none."], "caution": "The crystal's structure or ground state is in some doubt; see the notes after the results.", "structure": {"cell": {"a": 5.421, "b": 9.144, "c": 6.179, "beta": 90.88}, "sites": [["Rb", "2a", 0, 0, 0], ["Ni", "2b", 0, 0.6672, 0.5], ["Pd", "2b", 0, 0.3309, 0.5], ["F", "4c", 0.1382, 0.4932, 0.6722], ["F", "4c", 0.1688, 0.8067, 0.6925], ["F", "4c", 0.179, 0.1801, 0.6691]], "relaxed_in": "r²SCAN+U (U = 2.4 eV on Ni)", "starting_structure": "a calculated one from the Alexandria database"}, "values": {"filled_shells": {"Rb 4p": {"electrons_per_atom": 6.0, "centre_eV": -8.54, "lower_mark_eV": -8.6, "upper_mark_eV": -8.1}, "Ni 3d": {"electrons_per_atom": 8.1, "centre_eV": -2.61, "lower_mark_eV": -5.5, "upper_mark_eV": -1.1}, "Pd 4d": {"electrons_per_atom": 7.9, "centre_eV": -3.05, "lower_mark_eV": -6.2, "upper_mark_eV": -0.8}, "F 2p": {"electrons_per_atom": 5.6, "centre_eV": -3.89, "lower_mark_eV": -5.9, "upper_mark_eV": -1.7}}, "shares_within_0.3_eV_of_the_valence_band_top_percent": {"Pd 4d": 48, "F 2p": 47, "Ni 3d": 1, "the rest": 3}, "shares_within_0.3_eV_of_the_conduction_band_bottom_percent": {"Pd 4d": 54, "F 2p": 41, "Ni 3d": 1, "the rest": 4}, "shares_of_the_highest_filled_state_percent": {"F 2p": 48, "Pd 4d": 47, "Ni 3d": 1, "the rest": 3}, "shares_of_the_lowest_empty_state_percent": {"Pd 4d": 55, "F 2p": 40, "Ni 3d": 1, "the rest": 4}, "other_spins_edge_below_the_valence_band_top_eV": 0.88, "other_spins_edge_above_the_conduction_band_bottom_eV": 0.52, "top_and_bottom_have_opposite_spins": false}, "ground_state": {"method": "r²SCAN+U", "program": "our DFT code", "energy_above_hull_meV_per_atom": 68, "magnetic_order": "ferromagnetic", "kind_of_order_is_decided_in_this_method": false}, "notes_on_the_results": {"notes": ["The highest energy at which Rb 4p holds most of the states is −8.44 eV, and the next band begins 1.70 eV above that.", "The remaining notes are on the crystal's structure and ground state.", "The magnetic order is undecided, since the lowest states are too close to rank with confidence.", "The crystal has moments on Pd, which has no U, and in our tests on such compounds the gap in r²SCAN+U was typically a third of HSE06's."]}, "run_times": {"this_property": ["Our DFT code, r²SCAN+U single point with density of states (9 atoms, 144 k-points, 1,296-point k-mesh for the density of states, spin-polarised): 86 s on 16 vCPUs (Intel Xeon)."]}}